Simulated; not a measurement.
{"formula": "RbV(HPO3)2", "space_group": "Cmc2_1", "property": "electric field gradients and quadrupole couplings", "method": {"name": "r²SCAN+U (U = 1 eV on V)", "program": "dft", "known_error": "In our tests on 74 crystals, none a known magnet or with a U, 83 quadrupole couplings lay typically 10% from the measured ones, but small ones can be far off, and in four salts with nearly degenerate d orbitals Fe's Mössbauer splittings were mostly 1.6 to 3 times too large."}, "notes": ["The gradients are for atoms at rest. Vzz is the tensor's principal value of largest size. A coupling is the size of eQVzz/h, for the isotope's tabulated quadrupole moment Q (Stone, IAEA, INDC(NDS)-0833, 2021). A site's number counts its element's sites in the structure's order.", "The gradients are those of the magnetic state, whose order, uneven filling of the orbitals or slight distortion can give a site a gradient or an asymmetry that the structure's symmetry forbids. Where it makes a site's atoms differ, the largest is given. An NQR line leaves out the hyperfine field of that order, which would split it.", "Our tests had no ²H. Where water or a CH₃, NH₃ or NH₄ group turns, a measured coupling is an average, and can be far smaller.", "The remaining notes are on the crystal's structure and ground state.", "In our tests on oxides, the gap in r²SCAN with a U missed measured ones by 0.5 eV on average, and was about as often too wide as too narrow.", "r²SCAN+U can choose the wrong magnetic order, or give one to a crystal that really has none.", "With a U, an order of the d orbitals can distort a crystal far more than it really does."], "caution": "Some of these results are doubtful; see the notes after them.", "structure": {"cell": {"a": 5.333, "b": 9.34, "c": 12.702}, "sites": [["Rb", "4a", 0, 0.1642, 0], ["V", "4a", 0, 0.1682, 0.2944], ["H", "4a", 0, 0.1671, 0.5598], ["H", "4a", 0, 0.498, 0.7391], ["P", "4a", 0, 0.1661, 0.6702], ["P", "4a", 0, 0.4977, 0.8486], ["O", "4a", 0, 0.0095, 0.7011], ["O", "4a", 0, 0.3476, 0.3879], ["O", "8b", 0.2354, 0.4177, 0.8868], ["O", "8b", 0.2377, 0.2461, 0.7015]], "relaxed_in": "r²SCAN+U (U = 1 eV on V)", "starting_structure": "a calculated one from the Materials Cloud three-dimensional crystals database, as copied in the data set Massive Atomic Diversity"}, "values": {"sites": {"Rb": {"Vzz_1e21_V_per_m2": -0.89, "asymmetry": 0.65, "isotope": "87Rb", "quadrupole_coupling_size_MHz": 2.88, "highest_NQR_line_MHz": 1.54}, "V": {"Vzz_1e21_V_per_m2": 7.06, "asymmetry": 0.89, "Vzz_axis": "at 50° to its shortest bond (to O)", "isotope": "51V", "quadrupole_coupling_size_MHz": 8.88, "highest_NQR_line_MHz": 1.74}, "H1": {"Vzz_1e21_V_per_m2": 1.65, "asymmetry": 0.0, "isotope": "2H", "quadrupole_coupling_size_MHz": 0.114, "highest_NQR_line_MHz": 0.085}, "H2": {"Vzz_1e21_V_per_m2": 1.76, "asymmetry": 0.0, "isotope": "2H", "quadrupole_coupling_size_MHz": 0.121, "highest_NQR_line_MHz": 0.091}, "P1": {"Vzz_1e21_V_per_m2": -1.51, "asymmetry": 0.44}, "P2": {"Vzz_1e21_V_per_m2": -2.22, "asymmetry": 0.27}, "O1": {"Vzz_1e21_V_per_m2": 9.19, "asymmetry": 0.25, "isotope": "17O", "quadrupole_coupling_size_MHz": 5.69, "highest_NQR_line_MHz": 1.69}, "O2": {"Vzz_1e21_V_per_m2": 8.31, "asymmetry": 0.45, "isotope": "17O", "quadrupole_coupling_size_MHz": 5.14, "highest_NQR_line_MHz": 1.49}, "O3": {"Vzz_1e21_V_per_m2": 8.13, "asymmetry": 0.33, "isotope": "17O", "quadrupole_coupling_size_MHz": 5.04, "highest_NQR_line_MHz": 1.48}, "O4": {"Vzz_1e21_V_per_m2": 9.2, "asymmetry": 0.14, "isotope": "17O", "quadrupole_coupling_size_MHz": 5.69, "highest_NQR_line_MHz": 1.7}}}, "ground_state": {"method": "r²SCAN+U", "program": "dft", "energy_above_hull_meV_per_atom": 0, "magnetic_order": "ferromagnetic", "kind_of_order_is_decided_in_this_method": false}, "notes_on_the_results": {"notes": ["By Löwdin's projections, V's d orbitals hold 3.15 electrons, and dxy + dx²−y² − (dxz + dyz)/2 − dz² is +0.49, with z along the axis of Vzz. These counts move charge from anions to cations, so they compare only between sites with like neighbours, and to about 0.03 electron. A positive imbalance makes Vzz more positive, but uneven p orbitals, which aren't counted, often outweigh it.", "Where the asymmetry is near 1, Vzz's sign and axis say little.", "The remaining notes are on the crystal's structure and ground state.", "The crystal's relaxation began in space group P6_3mc with 24 atoms in the primitive cell, and didn't keep that symmetry.", "The magnetic order is undecided, since the lowest states are too close to rank with confidence.", "The gap depends on the order: in r²SCAN+U and on the same k-points, another state, with opposed spins and no net moment, has a gap that is 0.32 eV wider.", "The electrons with a U may settle in several states, and this is the lowest that a search found in this cell."]}, "run_times": {"this_property": ["r²SCAN+U single point with electric field gradients (24 atoms, 128 k-points, spin-polarised): 36 s on 16 vCPUs (AMD EPYC).", "r²SCAN+U single point (24 atoms, 128 k-points, spin-polarised): 53 s on 16 vCPUs (AMD EPYC).", "Together these used 24 vCPU-minutes."]}}